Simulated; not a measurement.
{"formula": "CuScSe2", "space_group": "C2/m", "property": "quasiparticle band gap", "method": {"name": "G₀W₀ from r²SCAN with the DFT code's correction for the incomplete basis, without phonons or spin–orbit coupling, but for the values that name the coupling", "program": "The DFT code, with the basis correction from", "known_error": "In our tests on 40 compounds of Cu, G₀W₀ from r²SCAN with the basis correction and the self-energy's diagonal alone missed 26 measured band gaps by 0.3 eV on average (by 14% in the median) and by 0.8 at worst, and was too wide in 6 and too narrow in 20. It lay from 0.19 eV below to 0.78 eV above the 14 measured optical gaps, which excitons can lower, and differed from them by 7% in the median. Spin–orbit coupling was included in those tests."}, "notes": ["For the gap with spin–orbit coupling, each band edge is moved as the coupling moves it in r²SCAN.", "Coordinates of k are in the reciprocal axes of the conventional cell."], "structure": {"cell": {"a": 14.279, "b": 3.897, "c": 6.72, "beta": 117.37}, "sites": [["Cu", "4i", 0.061, 0, 0.3972], ["Sc", "4i", 0.2572, 0, 0.2658], ["Se", "4i", 0.1302, 0, 0.8047], ["Se", "4i", 0.3734, 0, 0.7131]], "relaxed_in": "r²SCAN", "starting_structure": "a calculated one from the Materials Project"}, "values": {"band_gap_eV": 1.7, "gap_type": "indirect", "valence_top_at": "Γ", "conduction_bottom_at": "zone-boundary point k = (0.5, 0.5, −0.5)", "least_direct_gap_eV": 1.76, "least_direct_gap_at": "Γ", "numerical_error_eV": 0.25, "quasiparticle_weight_at_valence_top": 0.73, "quasiparticle_weight_at_conduction_bottom": 0.72, "gap_between_the_same_states_in_r²SCAN_eV": 0.9, "gap_between_the_same_states_with_bare_exchange_eV": 9.7, "band_gap_with_spin_orbit_eV": 1.64, "least_direct_gap_with_spin_orbit_eV": 1.7}, "ground_state": {"method": "r²SCAN", "program": "dft", "energy_above_hull_meV_per_atom": 0, "band_gap_eV": 0.9, "magnetic_order": "none"}, "notes_on_the_results": {"notes": ["On 96 k-points, with the screening and the empty bands cut off at 100 eV, G₀W₀'s gap is an unconverged 1.53 eV between the final edge states. Extrapolating the mesh, from 48 and 96 points, changes that by +0.02 eV. The DFT code's own correction for the incomplete basis, taken from two further runs on that finer mesh, one without it and one with it and with the program's own choice of bands and screening cutoff, changes it by +0.15 eV. The numerical error is about ±0.25 eV, mostly from the basis. The basis's share of that error isn't measured for this crystal, but is taken as 40% of the correction, and at least 0.25 eV.", "The compact d levels of Cu converge very slowly with the basis in GW, so where they form a band edge, the gap rests on the DFT code's correction for that basis, and may be off by a few tenths of an eV.", "As is usual, this G₀W₀ takes only the self-energy's diagonal, and linearises the quasiparticle equation. The weights Z are from the runs without the basis correction.", "The DFT code gives the quasiparticle levels and their correction for the basis, and our own scripts extrapolate them in k-points and interpolate them onto a denser mesh of k-points."]}, "run_times": {"this_property": ["G₀W₀@r²SCAN quasiparticle energies with their ground state (8 atoms, 48 k-points, 439 bands, 100 eV screening cutoff): 26 s on 16 vCPUs (Intel Xeon).", "G₀W₀@r²SCAN quasiparticle energies with their ground state (8 atoms, 96 k-points, 439 bands, 100 eV screening cutoff): 33 s on 60 vCPUs (Intel Xeon).", "r²SCAN single point with band energies (8 atoms, 135 k-points, bands at 24 k-points): 9 s on 4 vCPUs (Intel Xeon).", "G₀W₀@r²SCAN quasiparticle energies without the basis correction, with their ground state (8 atoms, 96 k-points, 439 bands, 100 eV screening cutoff): 6.3 min on 4 vCPUs (Intel Xeon).", "G₀W₀@r²SCAN quasiparticle energies with the basis correction, with their ground state (8 atoms, 96 k-points, 300 bands, 100 eV screening cutoff): 5.7 min on 4 vCPUs (Intel Xeon).", "r²SCAN+SOC single point with band energies (8 atoms, 96 k-points, with a search for the band edges over many further k-points): 21 s on 16 vCPUs (Intel Xeon).", "Together these used 94 vCPU-minutes."]}}